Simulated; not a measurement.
{"formula": "Rb2LiTaSe4", "space_group": "Fddd", "property": "relaxed structure and formation energy", "method": {"name": "r²SCAN+rVV10", "program": "dft"}, "notes": ["A learned potential took the relaxation's first steps, and DFT finished it. No distortion of lower symmetry was looked for, except any that an order of spins or orbitals brings, so the crystal may be unstable against one.", "The values with spin–orbit coupling rest on a further run, with no atom moved. All the others leave it out.", "The hull is built from a list of measured and predicted phases of these elements, in the same method. Most of those were relaxed by a learned potential and then loosely by DFT, which in a few left the potential's cell as it was.", "In our tests the cohesive energies of 22 transition metals missed by 0.4 eV per atom on average, and a compound carries its elements' errors in proportion.", "The formation energy is relative to bcc Rb, bcc Li, bcc Ta and trigonal Se.", "The gap in r²SCAN+rVV10 is typically 20 to 30% too narrow, by our tests."], "caution": "Some of these results are doubtful; see the notes after them.", "values": {"formation_energy_eV_per_atom": -1.305, "energy_above_hull_meV_per_atom": 0, "cohesive_energy_eV_per_atom": 4.11, "band_gap_eV": 2.45, "gap_is_direct": true, "least_direct_gap_eV": 2.45, "density_g_per_cm3": 4.42, "volume_Å3_per_atom": 31.69, "magnetic_order": "none", "formation_energy_with_spin_orbit_eV_per_atom": -1.305, "band_gap_with_spin_orbit_eV": 2.45, "least_direct_gap_with_spin_orbit_eV": 2.45, "dimensions_of_bonding": 3, "is_polar": false, "nearest_neighbours_Å": {"Ta–Se": 2.4, "Li–Se": 2.56, "Rb–Se": 3.57}, "neighbours": {"Rb": "8 Se at 3.57 to 3.81 Å", "Li": "4 Se at 2.56 Å [LiSe₄ tetrahedron, angles 99 to 115°]", "Ta": "4 Se at 2.40 Å [TaSe₄ tetrahedron]", "Se": "1 Ta at 2.40 Å, 1 Li at 2.56 Å and 4 Rb at 3.57 to 3.81 Å"}, "shortest_distances_of_other_pairs_Å": {"Li–Ta": 3.07}, "lowest_mixture_of_other_formulas": [{"formula": "Rb3TaSe4", "space_group": "Pnma", "share_of_atoms": 0.5, "formation_energy_eV_per_atom": -1.35, "structure_is_by_analogy": true}, {"formula": "RbTaSe3", "space_group": "Cmc2_1", "share_of_atoms": 0.312, "formation_energy_eV_per_atom": -1.128, "structure_is_by_analogy": true}, {"formula": "Li2Se", "space_group": "Fm-3m", "share_of_atoms": 0.188, "formation_energy_eV_per_atom": -1.42, "structure_is_from": "the Materials Project"}], "energy_above_that_mixture_meV_per_atom": -11}, "structure": {"origin_choice": 2, "cell": {"a": 6.145, "b": 13.664, "c": 24.158}, "sites": [["Rb", "16g", 0.125, 0.125, 0.4455], ["Li", "8a", 0.125, 0.125, 0.125], ["Ta", "8b", 0.125, 0.125, 0.625], ["Se", "32h", 0.1039, 0.2742, 0.9315]], "relaxed_in": "r²SCAN+rVV10", "before_relaxation": {"source": "a guess, made by putting other elements into another crystal's structure, and relaxing or resizing it with learned potentials", "space_group": "Fddd", "origin_choice": 2, "cell": {"a": 6.164, "b": 13.926, "c": 24.433}, "sites": [["Rb", "16g", 0.125, 0.125, 0.4449], ["Li", "8a", 0.125, 0.125, 0.125], ["Ta", "8b", 0.125, 0.125, 0.625], ["Se", "32h", 0.1024, 0.2754, 0.9309]]}}, "notes_on_the_results": {"notes": ["Through its 4 Se, Li shares edges with 2 Ta. Through its 4 Se, Ta shares edges with 2 Li. That count leaves out Rb.", "Learned potentials relaxed some other structures of this formula and put them higher, and DFT didn't calculate them, so one may still be lower.", "The relaxed crystal is itself among the listed phases, one built by analogy with a form of Rb₂CuTaSe₄.", "No moments survive from a start with parallel spins.", "The band gap is direct, at Γ. The valence bands are as high at the zone-boundary point k = (0, 0, 1), to within 0.01 eV. Here k is in the reciprocal axes of the conventional cell."], "on_the_method": {"known_error": "On compounds with a large volume per atom in our tests, it missed measured formation enthalpies by 0.06 eV per atom and volumes by 1.7% on average. Its competing phases and elements may have used any of our builds. Put on one zero, their energies agreed within 0.13 meV per atom in nine of ten, but about one magnetic run in fifty ended in another state."}}, "run_times": {"relaxation_and_ground_state": ["The learned potential PET-MAD, first guess at the structure, which DFT may not use (16 atoms): 11 s on 4 vCPUs (AMD EPYC).", "r²SCAN+rVV10 single point, 2 runs (16 atoms): 12 s (15 k-points) and 24 s (20 k-points, spin-polarised) on 4 vCPUs (Intel Xeon).", "r²SCAN+rVV10 single point (16 atoms, 80 k-points): 12 s on 16 vCPUs (Intel Xeon).", "r²SCAN+rVV10 relaxation (16 atoms, 20 k-points, 6 steps): 18 s on 16 vCPUs (Intel Xeon).", "r²SCAN+rVV10 single point with band energies (16 atoms, 20 k-points, bands at 45 k-points): 17 s on 16 vCPUs (Intel Xeon).", "r²SCAN+rVV10 single point with band energies (16 atoms, 20 k-points, bands at 11 k-points): 23 s on 4 vCPUs (Intel Xeon).", "r²SCAN+rVV10+SOC single point with band energies (16 atoms, 15 k-points, bands at 10 k-points): 25 s on 16 vCPUs (Intel Xeon).", "Together these used 24 vCPU-minutes."]}}